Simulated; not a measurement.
{"formula": "Rb2In2As2O", "space_group": "C2/m", "property": "phonon spectrum", "method": {"name": "harmonic phonons by finite displacements in r²SCAN+rVV10", "program": "The DFT code for the forces and phonopy 4.13 for the interpolation, with our own scripts for the force constants and sums", "known_error": "In our tests of r²SCAN on insulators without moments, the highest optical frequency at Γ, without any longitudinal shift, was typically 1.3% from the measured one (91 crystals) and the entropy at 298 K 1.2% (62), with nine in ten within about 6 and 4%, but one soft polar mode was 30% too low."}, "notes": ["The force constants are from frozen waves at 6 distinct wavevectors, on a superlattice that is at least 8 Å across.", "The LO–TO splitting is from Born charges and ε∞ found by perturbation theory with r²SCAN.", "The optical frequencies at Γ are without the shift of the longitudinal modes.", "On a superlattice under 10 Å across the displacements may be off by 5% or more, since it has few of the long waves on which they rest.", "The sums over the modes are given whether or not the crystal survives to each temperature, and leave out anharmonicity and thermal expansion.", "An instability between the calculated wavevectors could be missed, as could a weak one to a uniform strain.", "The Debye temperature is that of a Debye spectrum with the same mean frequency, and can lie far from the usual one, which rests on the sound waves.", "The dispersion's lines are in the reciprocal axes of the conventional cell, and run from Γ up to the wave that doubles the primitive cell. A point with * is interpolated, which is least sure for the lowest branches, and can make a real mode imaginary. At ζ = 0 the longitudinal modes have their shift for that direction. On a superlattice under 10 Å across, a low mode with * can be off by half or more, as one was in our test of HfVGe.", "Wavevectors q are in the reciprocal axes of the conventional cell.", "The remaining notes are on the crystal's structure and ground state.", "The gap of an oxide of Zn, Cd, In or tetravalent Sn in r²SCAN+rVV10 is often half the real one."], "values": {"has_imaginary_modes": false, "highest_frequency_cm-1": 661, "optical_frequencies_at_gamma_cm-1": [64, 74, 79, 82, 83, 86, 93, 94, 131, 147, 147, 162, 163, 186, 191, 208, 218, 591], "highest_longitudinal_frequency_at_gamma_cm-1": 661, "frequencies_at_zone_boundary_cm-1": {"q = (0, 0, 1/2)": [28, 35, 50, 64, 70, 71, 75, 85, 87, 88, 99, 131, 146, 146, 161, 162, 185, 192, 222, 230, 593], "q = (1, 0, 1/2)": [41, 47, 47, 53, 72, 74, 81, 85, 90, 93, 108, 120, 130, 144, 170, 186, 188, 192, 194, 218, 643], "q = (1/2, 1/2, 1/2)": [48, 59, 68, 72, 74, 79, 84, 86, 87, 105, 105, 140, 141, 147, 166, 179, 196, 197, 206, 215, 590], "q = (1, 0, 0)": [49, 55, 56, 62, 64, 66, 74, 79, 91, 97, 110, 120, 131, 143, 166, 186, 186, 188, 192, 221, 637], "q = (1/2, 1/2, 0)": [56, 62, 65, 69, 78, 78, 82, 83, 87, 105, 112, 138, 140, 147, 164, 177, 194, 198, 205, 216, 591]}, "dispersion_cm-1": {"(ζ, 0, 0)": {"ζ = 0": [0, 0, 0, 64, 74, 79, 83, 84, 86, 93, 101, 131, 147, 156, 162, 163, 186, 191, 210, 218, 651], "ζ = 1/4*": [14, 16, 29, 64, 74, 78, 79, 85, 87, 91, 100, 131, 144, 153, 163, 165, 186, 191, 208, 220, 649], "ζ = 1/2*": [27, 31, 54, 64, 72, 75, 77, 82, 83, 94, 100, 131, 138, 148, 165, 170, 186, 192, 203, 222, 644], "ζ = 3/4*": [40, 45, 62, 64, 67, 69, 75, 80, 87, 97, 102, 129, 131, 144, 166, 178, 186, 192, 196, 222, 639], "ζ = 1": [49, 55, 56, 62, 64, 66, 74, 79, 91, 97, 110, 120, 131, 143, 166, 186, 186, 188, 192, 221, 637]}, "(0, ζ, 0)": {"ζ = 0": [0, 0, 0, 64, 74, 82, 82, 83, 86, 93, 94, 144, 147, 147, 162, 163, 191, 208, 218, 228, 591], "ζ = 1/4*": [39, 43, 60, 71, 73, 78, 81, 82, 85, 91, 112, 144, 144, 154, 157, 163, 195, 202, 211, 226, 590], "ζ = 1/2*": [55, 61, 65, 73, 76, 80, 83, 84, 86, 98, 116, 140, 140, 148, 159, 180, 195, 199, 202, 216, 590], "ζ = 3/4*": [49, 56, 64, 64, 70, 75, 75, 90, 94, 101, 108, 125, 137, 151, 157, 182, 185, 202, 203, 212, 605], "ζ = 1": [49, 55, 56, 62, 64, 66, 74, 79, 91, 97, 110, 120, 131, 143, 166, 186, 186, 188, 192, 221, 637]}, "(0, 0, ζ)": {"ζ = 0": [0, 0, 0, 64, 74, 79, 83, 86, 92, 93, 97, 131, 147, 148, 163, 167, 186, 191, 218, 231, 592], "ζ = 1/8*": [10, 12, 18, 64, 74, 77, 82, 87, 91, 92, 97, 131, 147, 148, 163, 166, 186, 191, 219, 231, 592], "ζ = 1/4*": [19, 23, 34, 64, 73, 74, 79, 87, 88, 91, 98, 131, 146, 147, 162, 164, 186, 192, 220, 231, 593], "ζ = 3/8*": [26, 31, 46, 64, 71, 71, 76, 86, 87, 89, 99, 131, 146, 146, 161, 163, 185, 192, 221, 231, 593], "ζ = 1/2": [28, 35, 50, 64, 70, 71, 75, 85, 87, 88, 99, 131, 146, 146, 161, 162, 185, 192, 222, 230, 593]}}, "density_of_states": {"bin_width_cm-1": 40, "percent_of_modes": [3, 28, 21, 17, 15, 11, 0, 0, 0, 0, 0, 0, 0, 0, 3, 2, 0]}, "mean_frequency_cm-1": 143, "mean_frequency_by_element_cm-1": {"Rb": 77, "In": 133, "As": 144, "O": 292}, "debye_temperature_of_the_mean_frequency_K": 274, "widest_gap_cm-1": 356, "branch_groups": [{"branches": 20, "range_cm-1": [0, 233], "kinetic_energy_percent": {"As": 30, "Rb": 30, "In": 30, "O": 10}}, {"branches": 1, "range_cm-1": [589, 661], "kinetic_energy_percent": {"O": 95}}], "zero_point_energy_meV_per_atom": 26.6, "vibrational_free_energy_meV_per_atom": {"50 K": 25, "100 K": 19, "200 K": -6, "298 K": -43, "600 K": -198, "1000 K": -463}, "vibrational_entropy_J_per_K_mol_atoms": {"50 K": 6.5, "100 K": 16.8, "200 K": 31.1, "298 K": 40.3, "600 K": 57.2, "1000 K": 69.8}, "isochoric_heat_capacity_J_per_K_mol_atoms": {"50 K": 11.0, "100 K": 18.3, "200 K": 22.4, "298 K": 23.6, "600 K": 24.6, "1000 K": 24.8}, "isochoric_specific_heat_at_298_K_J_per_g_K": 0.292, "mean_on_site_force_constant_N_per_m": {"Rb": 32, "In": 156, "As": 105, "O": 123}, "rms_displacement_along_one_axis_at_298_K_Å": {"Rb": 0.137, "In": 0.104, "As": 0.109, "O": 0.149}, "rms_displacement_along_one_axis_at_0_K_Å": {"Rb": 0.053, "In": 0.039, "As": 0.045, "O": 0.077}, "rms_displacement_by_axis_at_298_K_Å": {"Rb": {"a": 0.128, "b": 0.141, "c": 0.135}, "In": {"a": 0.088, "b": 0.1, "c": 0.114}, "As": {"a": 0.114, "b": 0.102, "c": 0.112}, "O": {"a": 0.093, "b": 0.167, "c": 0.167}}}, "structure": {"cell": {"a": 12.992, "b": 4.281, "c": 7.939, "beta": 121.1}, "sites": [["Rb", "4i", 0.4474, 0, 0.6915], ["In", "4i", 0.178, 0, 0.0694], ["As", "4i", 0.1924, 0, 0.7365], ["O", "2a", 0, 0, 0]], "relaxed_in": "r²SCAN+rVV10", "starting_structure": "a calculated one from the Alexandria database"}, "ground_state": {"method": "r²SCAN+rVV10", "program": "dft", "energy_above_hull_meV_per_atom": 0, "magnetic_order": "none"}, "notes_on_the_results": {"notes": ["The zone's boundary is listed only where a wave doubles the cell. The softest mode there has 47% of its kinetic energy on In, 27% on As and 23% on Rb, and moves the atoms mostly along a."]}, "run_times": {"this_property": ["r²SCAN+rVV10 single point, 30 runs: from 13 s (7 atoms, 128 k-points) to 64 s (14 atoms, 64 k-points) on 4 vCPUs, summing to 16 min.", "r²SCAN+rVV10 single point, 31 runs (14 atoms, 64 k-points): 8 to 19 s each on 16 vCPUs, summing to 6.2 min.", "r²SCAN+rVV10 single point, 4 runs (14 atoms, 64 k-points): 3 to 4 s each on one H100 GPU, summing to 12 s.", "r²SCAN DFPT permittivity and Born charges with their ground state (7 atoms, 135 k-points, 576-point k-mesh for the density and further k-points of its own for the field's response): 2.3 min on 16 vCPUs (AMD EPYC).", "phonopy, phonon spectrum and thermal properties from given force constants (7 atoms): 3 s on 4 vCPUs (Intel Xeon).", "phonopy, phonon density of states from given force constants (7 atoms): 2 s on 4 vCPUs (AMD EPYC).", "phonopy, phonon dispersion from given force constants (7 atoms): 2 s on 4 vCPUs (Intel Xeon).", "Together these used 3.3 vCPU-hours and 12 s of an H100."]}}